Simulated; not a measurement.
{"formula": "Mn2SiS4", "space_group": "Pnma", "property": "altermagnetism and spin splitting", "method": {"name": "r²SCAN", "program": "dft", "known_error": "Its classing of a given order agreed with a second analysis for all 137 antiferromagnets in our tests, and r²SCAN overstated the largest splitting by 40% in the one metal that we set against photoemission (Yang et al., arXiv:2405.12575)."}, "notes": ["In the calculated order, spins are parallel out to 3.88 Å, and opposed in all of the Mn1–Mn2 pairs at 4.50 Å and in all at 4.57 Å. An element's sites are numbered as they come in the structure. The real crystal's pattern can be another.", "A mean splitting is over a k-mesh with points where symmetry allows no splitting, which in our tests made it typically 5% too low, and can hide most of a small one.", "The search can miss an order that alternates from cell to cell, which would be no altermagnet. In our tests on 166 altermagnets that such a search had put below all other sorts of order, a missed one cut that lead by over 25% in a quarter of them, and lay below the altermagnet in two.", "The remaining notes are on the crystal's structure and ground state.", "r²SCAN can choose the wrong magnetic order, or give one to a crystal that really has none."], "caution": "The crystal's structure or ground state is in some doubt; see the notes after the results.", "values": {"is_altermagnet": true, "largest_spin_moment_within_a_sphere_μB": 4.34, "wave_type": "d", "mean_splitting_in_the_top_1_eV_of_filled_states_eV": 0.02, "mean_splitting_in_the_bottom_1_eV_of_empty_states_eV": 0.016, "largest_splitting_in_those_filled_states_eV": 0.205, "is_clearly_below_other_sorts_of_order": true, "best_other_order_less_best_altermagnet_meV_per_magnetic_atom": 6.2}, "structure": {"cell": {"a": 12.618, "b": 7.379, "c": 5.921}, "sites": [["Mn", "4a", 0, 0, 0], ["Mn", "4c", 0.2293, 0.25, 0.4904], ["Si", "4c", 0.4102, 0.25, 0.9074], ["S", "4c", 0.0663, 0.25, 0.7373], ["S", "4c", 0.4075, 0.25, 0.2629], ["S", "8d", 0.1669, 0.5225, 0.2538]], "relaxed_in": "r²SCAN", "starting_structure": "a measured one from the Crystallography Open Database"}, "ground_state": {"method": "r²SCAN", "program": "dft", "energy_above_hull_meV_per_atom": 0, "magnetic_order": "antiferromagnetic"}, "notes_on_the_results": {"notes": ["It is an altermagnet, of d-wave type. No translation or inversion takes one spin's atoms to the other's, but a twofold screw rotation does. So the two spins' bands are split, with a sign that changes across two surfaces through Γ. Of the orders that were searched, the best that isn't an altermagnet lies 6.2 meV per Mn higher. That compares the best order of each sort on the structure and k-points of the search's rougher runs, and so leaves out what each gains by relaxing.", "The splittings leave out spin–orbit coupling, and are between each band and the same band of the other spin at its k-point. The largest splitting found in the top 1 eV of the filled states is 0.21 eV, between −1.10 and −0.89 eV from the valence top, at a point near k = (0.17, 0.5, 0.33). Bands are paired in order of energy, which understates a splitting where they cross. Here k is in the reciprocal axes of the conventional cell.", "The remaining notes are on the crystal's structure and ground state.", "Without a U, the gap in r²SCAN of a compound with moments on an open d shell can be several times too narrow."]}}